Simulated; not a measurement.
{"molecule": "Mo(SiH3)F5", "what": "The cross section and rate for the ionisation of pentafluoro(silyl)molybdenum by electrons, with its polarisability, in the gas", "formula": "H3F5MoSi", "ligands": {"SiH3": "silyl"}, "about": "Each species is calculated as one molecule in vacuum, in its lowest form found. Molecules are chosen to fill series, and some have never been made.", "series": ["The ions of MoF5X, in the gas"], "method": {"structure": "The lowest form found of the neutral, a singlet, from starts that the learned potential OrbMol-v2 proposed. It was relaxed in ωB97X-D3(BJ), in PySCF.", "cross_section": "The binary-encounter-Bethe (BEB) model of Kim and Rudd (Phys. Rev. A 50, 3954), a formula with no fitted constant, on the binding and kinetic energies of Hartree–Fock orbitals from PySCF 2.15.1. Those are in def2-TZVP. The level with the largest share (98%) of the orbital that ωB97X-D3(BJ)'s ion lacks is moved to ωB97M-V's vertical ionisation energy, as is any that lies above that, and the others keep Hartree–Fock's energies, which are often too deep. The rates depend strongly on those levels, so they're rougher than the peak. It's the total over all the ions that a collision gives, but leaves out excitation followed by autoionisation. Orbitals of like energies are listed together. Atoms beyond Ne have that basis uncontracted, and SBKJC core potentials, after Huo and Kim (Chem. Phys. Lett. 319, 576). Ionisation from those cores is left out.", "on_G₀W₀'s_levels": "The same sum, on ωB97X-D3(BJ)'s orbitals in that basis, with their binding energies from PySCF's G₀W₀ (density-fitted, by analytic continuation), and with no level moved. Each estimates a band of the photoelectron spectrum, without spin–orbit coupling, though beyond about 20 eV a real band often breaks up into satellites. Levels that DFT puts deeper than 40 eV only keep DFT's energies, and are marked so. A level's make-up is Löwdin's, in the free atoms' orbitals.", "dipole_and_polarisability": "ωB97M-V without its VV10 term, in PySCF, with all electrons in x2c-TZVPPall and diffuse functions. The polarisability is the electronic part alone, from the dipole in small static fields."}, "checks_against_measurements": ["On 1 measured peak cross section of a transition metal's compound, BEB on Hartree–Fock's levels is off by 0.30 Å² (2.0%), but that is too few to judge. BEB on G₀W₀'s levels is off by 9.7%.", "The rates, and the cross sections away from the peak, aren't checked.", "On 23 measured first photoelectron bands of transition metals' compounds (mostly closed shells), G₀W₀ is off by a mean of 0.25 eV (2.6%) and at most 0.7 eV, which passes the limit of 5% that was set beforehand. Their deeper levels aren't checked.", "On 16 measured polarisabilities (of hydrides, halides, three metallocenes and OsO4), ωB97M-V is off by a mean of 0.31 Å³ (3.6%), which passes the limit of 6% that was set beforehand, as do its trends. It had no case like this one, so this counts as unchecked."], "vertical_ionisation_energy_eV": {"ωB97M-V": 10.71, "PBE0-D3(BJ)": 10.54, "r²SCAN-D4": 10.25, "B2GP-PLYP-D3(BJ)": 10.58, "CCSD(T)": 10.75}, "Hartree–Fock_orbitals_[binding_eV,kinetic_eV,electrons]": [[12.5, 56.4, 2, "moved to the ionisation energy"], [14.8, 18.9, 4], [16.8, 91.9, 2], [17.3, 87.3, 4], [17.7, 85.0, 6], [18.3, 77.6, 4], [18.7, 78.6, 4], [19.9, 73.5, 4], [20.1, 72.0, 2], [20.8, 73.7, 4], [21.8, 23.7, 2], [42.5, 107.5, 6], [43.4, 104.8, 4], [57.3, 51.2, 6], [88.7, 33.4, 2], [715.9, 1013.4, 10]], "BEB_cross_section_Å²": {"12 eV": 0.101, "15 eV": 0.359, "20 eV": 1.7, "30 eV": 5.5, "50 eV": 9.38, "70 eV": 10.9, "100 eV": 11.6, "200 eV": 10.4, "500 eV": 6.78, "1000 eV": 4.29}, "its_peak": {"eV": 106, "Å²": 11.6}, "BEB_rate_coefficient_for_Maxwellian_electrons_m³_per_s": {"kT = 2 eV": {"value": 7e-17, "with_the_methods'_highest_and_lowest_ionisation_energies": [6.8e-17, 8.7e-17]}, "kT = 3 eV": {"value": 7.7e-16, "with_the_methods'_highest_and_lowest_ionisation_energies": [7.6e-16, 8.7e-16]}, "kT = 5 eV": {"value": 7.1e-15, "with_the_methods'_highest_and_lowest_ionisation_energies": [7.1e-15, 7.5e-15]}, "kT = 10 eV": {"value": 5.2e-14, "with_the_methods'_highest_and_lowest_ionisation_energies": [5.2e-14, 5.3e-14]}}, "on_G₀W₀'s_levels": {"G₀W₀_levels_[binding_eV,kinetic_eV,electrons,make-up]": [[10.8, 55.6, 2, "37% Mo 4d, 27% F 2p"], [13.5, 25.8, 2, "54% H 1s, 29% Si 3p"], [13.7, 22.9, 2, "54% H 1s, 32% Si 3p"], [14.2, 94.5, 2, "99% F 2p"], [14.8, 86.0, 4, "93% F 2p"], [15.2, 86.2, 6, "97% F 2p"], [15.8, 81.6, 6, "94% F 2p"], [16.2, 73.6, 2, "83% F 2p"], [17.3, 73.0, 6, "74% F 2p"], [18.0, 73.9, 4, "72% F 2p, 23% Mo 4d"], [19.3, 16.4, 2, "46% Si 3s, 33% H 1s"], [36.3, 108.8, 8, "92% F 2s"], [37.0, 104.2, 2, "86% F 2s"], [50.7, 50.6, 6, "95% Mo 4p", "DFT's"], [77.8, 33.4, 2, "97% Mo 4s", "DFT's"], [674.5, 1012.9, 10, "100% F 1s", "DFT's"]], "BEB_cross_section_Å²": {"12 eV": 0.0971, "15 eV": 0.561, "20 eV": 3.05, "30 eV": 7.63, "50 eV": 12.0, "70 eV": 13.6, "100 eV": 14.2, "200 eV": 12.5, "500 eV": 7.99, "1000 eV": 5.03}, "its_peak": {"eV": 99, "Å²": 14.2}, "BEB_rate_coefficient_for_Maxwellian_electrons_m³_per_s": {"kT = 2 eV": 1e-16, "kT = 3 eV": 1.2e-15, "kT = 5 eV": 1.1e-14, "kT = 10 eV": 7.3e-14}, "agreement": "Its first level, at 10.75 eV, is within 1% of ωB97M-V's vertical ionisation energy. Its peak is 22% above that on Hartree–Fock's levels, and its rate at kT = 3 eV is 56% above theirs."}, "in_ωB97M-V": {"dipole_moment_D": 2.7, "mean_polarisability_Å³": 11.4}, "atoms_in_ωB97X-D3(BJ)_Å": "Mo 0.000 0.000 0.000; Si -0.565 -2.426 -0.460; H 0.745 -3.104 -0.387; H -1.467 -2.787 0.652; H -1.202 -2.535 -1.783; F 0.458 -0.230 -1.786; F 1.680 0.738 0.042; F -0.809 1.094 1.230; F 0.556 -0.992 1.457; F -1.696 0.075 -0.757", "run_times": ["ωB97X-D3(BJ) relaxations of a neutral species, with its vibrations, and its single points in four functionals and with spin–orbit coupling, and its ions at that structure, its Hartree–Fock orbitals and its dipole in small fields, in PySCF (10 atoms): 1,264 s on 8 vCPUs (AMD EPYC).", "ωB97X-D3(BJ) single points of a neutral and its cation, with the neutral's Hartree–Fock orbitals and G0W0 levels, in PySCF (10 atoms): 98 s on 8 vCPUs (Intel Xeon)."]}